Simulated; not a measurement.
{"formula": "C14H18BrNO3S", "space_group": "P-1", "property": "electric field gradients and quadrupole couplings", "method": {"name": "r²SCAN+rVV10", "program": "dft", "known_error": "In our tests on 74 crystals, 83 quadrupole couplings of various elements lay typically 10% from the measured ones, and within 25% four times in five, though small ones can be far off."}, "notes": ["The gradients are for atoms at rest. Vzz is the tensor's principal value of largest size. A coupling is the size of eQVzz/h, for the isotope's tabulated quadrupole moment Q (Stone, IAEA, INDC(NDS)-0833, 2021). A site's number counts its element's sites in the structure's order.", "Our tests had no ²H, and no ¹⁴N in a molecule. Where water or a CH₃, NH₃ or NH₄ group turns, a measured coupling is an average, and can be far smaller.", "The remaining notes are on the crystal's structure and ground state.", "In a crystal of molecules, the gap in r²SCAN+rVV10 was typically 35 to 45% narrower than by G₀W₀ in our tests."], "caution": "Some of these results are doubtful; see the notes after them.", "values": {"sites": {"C1": {"Vzz_1e21_V_per_m2": 2.7, "asymmetry": 0.12}, "C2": {"Vzz_1e21_V_per_m2": 2.8, "asymmetry": 0.08}, "C3": {"Vzz_1e21_V_per_m2": 3.56, "asymmetry": 0.19}, "C4": {"Vzz_1e21_V_per_m2": 3.11, "asymmetry": 0.22}, "C5": {"Vzz_1e21_V_per_m2": 4.14, "asymmetry": 0.26}, "C6": {"Vzz_1e21_V_per_m2": 3.96, "asymmetry": 0.32}, "C7": {"Vzz_1e21_V_per_m2": 3.29, "asymmetry": 0.24}, "C8": {"Vzz_1e21_V_per_m2": 1.15, "asymmetry": 0.33}, "C9": {"Vzz_1e21_V_per_m2": 3.2, "asymmetry": 0.4}, "C10": {"Vzz_1e21_V_per_m2": -2.07, "asymmetry": 0.38}, "C11": {"Vzz_1e21_V_per_m2": 0.72, "asymmetry": 0.21}, "C12": {"Vzz_1e21_V_per_m2": -0.67, "asymmetry": 0.78}, "C13": {"Vzz_1e21_V_per_m2": 1.06, "asymmetry": 0.53}, "C14": {"Vzz_1e21_V_per_m2": -0.51, "asymmetry": 0.72}, "H1": {"Vzz_1e21_V_per_m2": 2.86, "asymmetry": 0.06, "isotope": "2H", "quadrupole_coupling_size_MHz": 0.198, "highest_NQR_line_MHz": 0.151}, "H2": {"Vzz_1e21_V_per_m2": 2.58, "asymmetry": 0.04, "isotope": "2H", "quadrupole_coupling_size_MHz": 0.179, "highest_NQR_line_MHz": 0.136}, "H3": {"Vzz_1e21_V_per_m2": 2.8, "asymmetry": 0.05, "isotope": "2H", "quadrupole_coupling_size_MHz": 0.194, "highest_NQR_line_MHz": 0.148}, "H4": {"Vzz_1e21_V_per_m2": 2.66, "asymmetry": 0.06, "isotope": "2H", "quadrupole_coupling_size_MHz": 0.184, "highest_NQR_line_MHz": 0.141}, "H5": {"Vzz_1e21_V_per_m2": 2.59, "asymmetry": 0.06, "isotope": "2H", "quadrupole_coupling_size_MHz": 0.179, "highest_NQR_line_MHz": 0.137}, "H6": {"Vzz_1e21_V_per_m2": 2.8, "asymmetry": 0.04, "isotope": "2H", "quadrupole_coupling_size_MHz": 0.194, "highest_NQR_line_MHz": 0.147}, "H7": {"Vzz_1e21_V_per_m2": 2.87, "asymmetry": 0.07, "isotope": "2H", "quadrupole_coupling_size_MHz": 0.198, "highest_NQR_line_MHz": 0.152}, "H8": {"Vzz_1e21_V_per_m2": 2.72, "asymmetry": 0.03, "isotope": "2H", "quadrupole_coupling_size_MHz": 0.188, "highest_NQR_line_MHz": 0.142}, "H9": {"Vzz_1e21_V_per_m2": 2.73, "asymmetry": 0.04, "isotope": "2H", "quadrupole_coupling_size_MHz": 0.189, "highest_NQR_line_MHz": 0.143}, "H10": {"Vzz_1e21_V_per_m2": 2.74, "asymmetry": 0.03, "isotope": "2H", "quadrupole_coupling_size_MHz": 0.19, "highest_NQR_line_MHz": 0.144}, "H11": {"Vzz_1e21_V_per_m2": 2.8, "asymmetry": 0.04, "isotope": "2H", "quadrupole_coupling_size_MHz": 0.193, "highest_NQR_line_MHz": 0.147}, "H12": {"Vzz_1e21_V_per_m2": 2.87, "asymmetry": 0.04, "isotope": "2H", "quadrupole_coupling_size_MHz": 0.198, "highest_NQR_line_MHz": 0.151}, "H13": {"Vzz_1e21_V_per_m2": 2.69, "asymmetry": 0.02, "isotope": "2H", "quadrupole_coupling_size_MHz": 0.186, "highest_NQR_line_MHz": 0.141}, "H14": {"Vzz_1e21_V_per_m2": 2.77, "asymmetry": 0.02, "isotope": "2H", "quadrupole_coupling_size_MHz": 0.191, "highest_NQR_line_MHz": 0.145}, "H15": {"Vzz_1e21_V_per_m2": 2.81, "asymmetry": 0.04, "isotope": "2H", "quadrupole_coupling_size_MHz": 0.194, "highest_NQR_line_MHz": 0.148}, "H16": {"Vzz_1e21_V_per_m2": 2.77, "asymmetry": 0.02, "isotope": "2H", "quadrupole_coupling_size_MHz": 0.192, "highest_NQR_line_MHz": 0.145}, "H17": {"Vzz_1e21_V_per_m2": 2.79, "asymmetry": 0.0, "isotope": "2H", "quadrupole_coupling_size_MHz": 0.193, "highest_NQR_line_MHz": 0.145}, "H18": {"Vzz_1e21_V_per_m2": 2.73, "asymmetry": 0.01, "isotope": "2H", "quadrupole_coupling_size_MHz": 0.189, "highest_NQR_line_MHz": 0.142}, "O1": {"Vzz_1e21_V_per_m2": -24.1, "asymmetry": 0.94, "isotope": "17O", "quadrupole_coupling_size_MHz": 14.9, "highest_NQR_line_MHz": 3.98}, "O2": {"Vzz_1e21_V_per_m2": 11.5, "asymmetry": 0.21, "isotope": "17O", "quadrupole_coupling_size_MHz": 7.13, "highest_NQR_line_MHz": 2.12}, "O3": {"Vzz_1e21_V_per_m2": 11.6, "asymmetry": 0.16, "isotope": "17O", "quadrupole_coupling_size_MHz": 7.17, "highest_NQR_line_MHz": 2.14}, "N": {"Vzz_1e21_V_per_m2": -13.3, "asymmetry": 0.66, "isotope": "14N", "quadrupole_coupling_size_MHz": 6.56, "highest_NQR_line_MHz": 6.01}, "S": {"Vzz_1e21_V_per_m2": 4.23, "asymmetry": 0.08, "isotope": "33S", "quadrupole_coupling_size_MHz": 7.09, "highest_NQR_line_MHz": 3.55}, "Br": {"Vzz_1e21_V_per_m2": 71.4, "asymmetry": 0.03, "Vzz_axis": "towards a neighbouring C", "isotope": "79Br", "quadrupole_coupling_size_MHz": 533, "highest_NQR_line_MHz": 267}}}, "structure": {"cell": {"a": 7.384, "b": 9.741, "c": 10.391, "alpha": 78.21, "beta": 88.72, "gamma": 74.12}, "sites": [["C", "2i", 0.0727, 0.1022, 0.0914], ["C", "2i", 0.0626, 0.6508, 0.0233], ["C", "2i", 0.0903, 0.2243, 0.9999], ["C", "2i", 0.0919, 0.8962, 0.8412], ["C", "2i", 0.1412, 0.6818, 0.513], ["C", "2i", 0.1564, 0.5805, 0.6466], ["C", "2i", 0.2277, 0.6462, 0.9561], ["C", "2i", 0.235, 0.6039, 0.4061], ["C", "2i", 0.238, 0.7928, 0.5449], ["C", "2i", 0.2414, 0.7693, 0.8651], ["C", "2i", 0.2657, 0.2185, 0.924], ["C", "2i", 0.2829, 0.7058, 0.287], ["C", "2i", 0.3101, 0.8808, 0.4273], ["C", "2i", 0.4082, 0.7901, 0.33], ["H", "2i", 0.0539, 0.5554, 0.0956], ["H", "2i", 0.058, 0.6304, 0.7155], ["H", "2i", 0.106, 0.9919, 0.7718], ["H", "2i", 0.1425, 0.4728, 0.6424], ["H", "2i", 0.139, 0.8662, 0.5976], ["H", "2i", 0.1484, 0.5389, 0.3791], ["H", "2i", 0.1895, 0.0039, 0.1091], ["H", "2i", 0.1531, 0.7812, 0.2376], ["H", "2i", 0.1884, 0.9665, 0.3782], ["H", "2i", 0.2534, 0.1805, 0.8332], ["H", "2i", 0.2917, 0.3256, 0.8965], ["H", "2i", 0.3444, 0.5485, 0.9751], ["H", "2i", 0.3661, 0.5256, 0.4499], ["H", "2i", 0.3532, 0.6413, 0.2167], ["H", "2i", 0.3887, 0.1429, 0.9805], ["H", "2i", 0.4015, 0.9373, 0.4625], ["H", "2i", 0.4476, 0.8627, 0.2464], ["H", "2i", 0.4608, 0.2875, 0.625], ["O", "2i", 0.3484, 0.5583, 0.6863], ["O", "2i", 0.4021, 0.3513, 0.1618], ["O", "2i", 0.4561, 0.9036, 0.7149], ["N", "2i", 0.3949, 0.6953, 0.6363], ["S", "2i", 0.4409, 0.7592, 0.769], ["Br", "2i", 0.1255, 0.2173, 0.5379]], "relaxed_in": "r²SCAN+rVV10", "starting_structure": "a measured one from the Crystallography Open Database"}, "ground_state": {"method": "r²SCAN+rVV10", "program": "dft", "energy_above_hull_meV_per_atom": 250, "magnetic_order": "none"}, "notes_on_the_results": {"notes": ["By Löwdin's projections, Br's p orbital along the axis of Vzz holds 1.23 electrons, and the two across it 1.95 each on average. These counts move charge from anions to cations, so they compare only between sites with like neighbours, and to about 0.03 electron. In our tests such counts followed large changes of a gradient, but not always those of about 10%.", "Where the asymmetry is near 1, Vzz's sign and axis say little.", "The remaining notes are on the crystal's structure and ground state.", "Its volume ends 5% smaller than in the measured structure from which it began. The calculation leaves out thermal and zero-point expansion."]}, "run_times": {"this_property": ["r²SCAN+rVV10 single point with electric field gradients (76 atoms, 60 k-points): 27 s on 16 vCPUs (AMD EPYC).", "r²SCAN+rVV10 single point (76 atoms, 60 k-points): 29 s on 16 vCPUs (AMD EPYC).", "Together these used 15 vCPU-minutes."]}}